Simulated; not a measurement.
{"formula": "Sb", "space_group": "R-3m", "property": "relaxed structure and ground state", "method": {"name": "LAK", "program": "VASP 6.6.1", "in_general": "The crystal is relaxed with density functional theory in VASP, a plane-wave PAW code, using LAK, a meta-GGA functional, with spin. DFT starts from a learned potential's guess (PET-MAD or PET-OMat) where that lies near the starting structure, and from the starting structure too where the guess goes far. A few collinear magnetic orders are tried wherever a moment survives, and the relaxation keeps the starting symmetry unless such an order lowers it. All this is at 0 K, for perfectly ordered crystals, without zero-point energy, spin–orbit coupling, a Hubbard U or long-range dispersion forces. VASP gives the energies, forces and stresses, and our own optimiser moves the atoms and the cell, with the stress corrected for the finite cutoff."}, "values": {"volume_Å3_per_atom": 37.47, "density_g_per_cm3": 5.4, "formation_energy_eV_per_atom": 0.0, "band_gap_eV": 0.0, "magnetic_order": "none"}, "structure": {"cell": {"a": 4.351, "c": 13.716}, "sites": [["Sb", "6c", 0, 0, 0.2227]], "relaxed_in": "LAK", "starting_structure": "a measured one from the Crystallography Open Database", "before_relaxation": {"space_group": "R-3m", "cell": {"a": 4.308, "c": 11.274}, "sites": [["Sb", "6c", 0, 0, 0.2335]]}}, "measured": ["Measured at 299 K: a = 4.308 Å and c = 11.274 Å (Schiferl and Barrett, Journal of Applied Crystallography, 1969; COD 9009655). The relaxed volume is 24.1% larger. In the measured cell, the relaxed fractional coordinates put every atom within 0.13 Å of its measured place."], "notes_on_the_results": {"notes": ["Relaxed Sb: space group R-3m, 2 atoms in the primitive cell, 37.47 Å³ per atom, 5.40 g/cm³", "Neighbours: Sb has 3 Sb at 2.94 Å [trigonal pyramid].", "The strongest bonds, judged by their lengths, form layers, and the shortest contact between those is Sb–Sb at 3.94 Å.", "DFT ends in this structure from a learned potential's guess, which lay near the starting structure.", "Formation energy: 0.000 eV per atom, from rhombohedral Sb (space group R-3m).", "Magnetism: no moments survive from a start with parallel spins.", "Band gap (LAK): none, as the valence and conduction bands overlap, by at least 0.42 eV. The density of states at the Fermi level, averaged over about 0.1 eV, is 0.12 per eV per atom."]}, "run_times": {"this_calculation": ["VASP, LAK single point (2 atoms, 108 k-points, spin-polarised, light settings): 37 s on 4 vCPUs (AMD EPYC).", "The learned potential PET-OMat, finite-difference Hessian to precondition DFT's relaxation, 4 runs (2 atoms): 8 to 10 s each on 4 vCPUs (Intel Xeon), summing to 36 s.", "VASP, LAK relaxation, 3 runs (2 atoms): from 2.6 min (162 k-points, 4 steps) to 5.5 min (162 k-points, 8 steps) on 4 vCPUs (AMD EPYC), summing to 12 min.", "VASP, LAK relaxation (2 atoms, 12×12×12 k-mesh, 6 steps): 5.6 min on 16 vCPUs (AMD EPYC).", "VASP, LAK single point with band energies (2 atoms, 675 k-points, bands at 727 k-points): 12 min on 4 vCPUs (AMD EPYC).", "Together these used 3.2 vCPU-hours."]}}